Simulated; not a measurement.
{"formula": "LaPd3Zn9", "space_group": "C2/m", "property": "Bader charges", "method": {"name": "r²SCAN, with Bader's analysis of the density", "program": "our DFT code", "known_error": "In our tests on over 100 crystals, our DFT code's and VASP's mean charges of an element differed by 0.01 e in the median, and by about 0.3 e at most, in perchlorates, where our DFT code's match a calculation with all the electrons."}, "notes": ["Sites are numbered by element in the order of the structure's list, and are given only where an element's atoms differ by 0.05 e or more.", "A Bader charge is not an oxidation state: in a salt it's usually smaller, and in an alloy it also counts how the atoms share the space.", "Our own script averages the atoms' charges, and gives any maximum of the density on a bond between two like atoms of a non-metal or metalloid to those atoms.", "Electrons between the atoms, as in an electride, count as an atom's unless the density has a maximum there."], "values": {"mean_charges_e": {"La": 1.49, "Pd": -0.73, "Zn": 0.08}, "charges_of_unlike_sites_e": {"Pd1": -0.82, "Pd2": -0.68, "Zn1": -0.03, "Zn2": 0.08, "Zn3": 0.1}, "mean_basin_volumes_Å3": {"La": 21.5, "Pd": 18.3, "Zn": 14.8}}, "structure": {"cell": {"a": 5.259, "b": 12.62, "c": 6.768, "beta": 111.38}, "sites": [["La", "2a", 0, 0, 0], ["Pd", "2c", 0, 0, 0.5], ["Pd", "4e", 0.25, 0.25, 0], ["Zn", "2d", 0, 0.5, 0.5], ["Zn", "8j", 0.1056, 0.3869, 0.2247], ["Zn", "8j", 0.1583, 0.1791, 0.3491]], "relaxed_in": "r²SCAN", "starting_structure": "a calculated one from the Alexandria database"}, "ground_state": {"method": "r²SCAN", "program": "our DFT code", "energy_above_hull_meV_per_atom": 68, "magnetic_order": "none"}, "run_times": {"this_property": ["Our DFT code, r²SCAN single point with Bader charges (13 atoms, 450 k-points): 25 s on 16 vCPUs (AMD EPYC)."]}}